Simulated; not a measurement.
{"formula": "C8H7N3O3S", "space_group": "P-1", "property": "relaxed structure and formation energy", "method": {"name": "r²SCAN+rVV10", "program": "dft", "known_error": "On molecular and organic crystals with hydrogen in our tests, none with a Hubbard U, it put 14 formation energies 0.1 eV per atom below their measured enthalpies, and made volumes 5% too small, on average. Its competing phases and elements may have used any of our builds. Put on one zero, their energies agreed within 0.13 meV per atom in nine of ten, but about one magnetic run in fifty ended in another state."}, "notes": ["The hull is built from a list of measured and predicted phases of these elements, in the same method. Most of those were relaxed by a learned potential and then loosely by DFT, which in a few left the potential's cell as it was.", "The formation energy leaves out zero-point energy, which matters with so much hydrogen.", "The cohesive energy is relative to free atoms, and not to free molecules.", "An organic compound can lie far above the hull and still keep, since its bonds change only over high barriers.", "The groups are judged by their atoms' distances, and leave out bonds to metals.", "A label such as C1 counts that element's sites, in the structure's order.", "The formation energy is relative to graphite, H₂ molecules, O₂ molecules, N₂ molecules and orthorhombic S₈.", "Our list of phases has no other structure of this formula, so none was compared.", "In a crystal of molecules, the gap in r²SCAN+rVV10 was typically 35 to 45% narrower than by G₀W₀ in our tests."], "values": {"formation_energy_eV_per_atom": -0.135, "energy_above_hull_meV_per_atom": 363, "cohesive_energy_eV_per_atom": 4.86, "band_gap_eV": 2.96, "gap_is_direct": true, "least_direct_gap_eV": 2.96, "density_g_per_cm3": 1.67, "volume_Å3_per_atom": 10.18, "magnetic_order": "none", "covalent_groups_of_non_metals_per_formula_unit": {"C8H7N3O3S": 1}, "dimensions_of_bonding": 0, "is_polar": false, "nearest_neighbours_Å": {"C–H": 1.08, "N–N": 1.12, "C–O": 1.22, "C–C": 1.38, "O–S": 1.43}, "neighbours": {"C1": "3 H at 1.09 Å and 1 C at 1.50 Å", "C2": "1 O at 1.22 Å and 2 C at 1.50 Å", "C3, C5, C6 and C8": "1 H at 1.08 Å and 2 C at 1.38 to 1.40 Å (C–C–C 118 to 121°)", "C4": "3 C (2 at 1.40 and 1 at 1.50 Å)", "C7": "2 C at 1.39 and 1.40 Å (122° apart) and 1 S at 1.76 Å", "H1, H2, H3, H4, H5, H6 and H7": "1 C at 1.08 to 1.09 Å", "O1": "1 C at 1.22 Å", "O2 and O3": "1 S at 1.43 to 1.44 Å", "N1": "1 N at 1.12 Å", "N2": "2 N at 1.12 and 1.24 Å (174° apart)", "N3": "1 N at 1.24 Å and 1 S at 1.71 Å (N–N–S 114°)", "S": "2 O at 1.43 and 1.44 Å (121° apart), 1 N at 1.71 Å and 1 C at 1.76 Å"}, "lowest_mixture_of_other_formulas": [{"formula": "(NH4)2SO4", "space_group": "Pna2_1", "share_of_atoms": 0.438, "formation_energy_eV_per_atom": -0.92, "structure_is_from": "the Materials Project"}, {"formula": "C", "share_of_atoms": 0.354}, {"formula": "NH4CH2O2N", "space_group": "Ibam", "share_of_atoms": 0.107, "formation_energy_eV_per_atom": -0.731, "structure_is_from": "the Materials Project"}, {"formula": "N2", "space_group": "P4_2/mnm", "share_of_atoms": 0.052, "formation_energy_eV_per_atom": -0.047, "structure_is_from": "the Materials Project"}, {"formula": "(NH4)2S5", "space_group": "P2_1/c", "share_of_atoms": 0.049, "formation_energy_eV_per_atom": -0.3, "structure_is_from": "the Materials Project"}], "energy_above_that_mixture_meV_per_atom": 363}, "measured": ["Measured at an unlisted temperature: a = 7.083 Å, b = 7.309 Å, c = 10.280 Å, α = 97.73°, β = 108.70° and γ = 100.06° (Besenyei et al., Journal of the Chemical Society, Perkin Transactions 2, 2000; COD 7213386). The relaxed volume is 7.8% smaller. In the measured cell, the relaxed fractional coordinates put every atom within 0.27 Å of its measured place. One N atom's nearest N in the measured crystal lies at 1.10 Å, and in the relaxed one those two lie 1.12 Å apart. Either the calculation or the measurement may be at fault, since published coordinates are often much less sure than the cell.", "Measured: volume 10.71 Å³/atom (295 K, diffraction).", "Measured: volume 11.04 Å³/atom (293 K, diffraction)."], "structure": {"cell": {"a": 6.736, "b": 7.119, "c": 10.071, "alpha": 97.93, "beta": 105.94, "gamma": 100.29}, "sites": [["C", "2i", 0.0688, 0.4315, 0.2018], ["C", "2i", 0.1679, 0.5535, 0.347], ["C", "2i", 0.1994, 0.2526, 0.4526], ["C", "2i", 0.2258, 0.4543, 0.4694], ["C", "2i", 0.2522, 0.1663, 0.5693], ["C", "2i", 0.3069, 0.5704, 0.6047], ["C", "2i", 0.3263, 0.285, 0.7023], ["C", "2i", 0.3556, 0.4871, 0.7221], ["H", "2i", -0.0051, 0.5191, 0.131], ["H", "2i", 0.0481, 0.6972, 0.8005], ["H", "2i", 0.1371, 0.1602, 0.3489], ["H", "2i", 0.1913, 0.3806, 0.1641], ["H", "2i", 0.2327, 0.0099, 0.5554], ["H", "2i", 0.3274, 0.7267, 0.6165], ["H", "2i", 0.4131, 0.576, 0.8273], ["O", "2i", 0.2032, 0.7312, 0.3672], ["O", "2i", 0.3171, 0.9718, 0.8126], ["O", "2i", 0.3079, 0.2835, 0.9566], ["N", "2i", 0.1571, 0.9792, 0.1326], ["N", "2i", 0.2577, 0.8755, 0.1114], ["N", "2i", 0.3516, 0.7509, 0.0787], ["S", "2i", 0.3789, 0.1806, 0.8527]], "relaxed_in": "r²SCAN+rVV10", "before_relaxation": {"source": "a measured one from the Crystallography Open Database", "space_group": "P-1", "cell": {"a": 7.083, "b": 7.309, "c": 10.28, "alpha": 97.73, "beta": 108.7, "gamma": 100.06}, "sites": [["C", "2i", 0.0821, 0.4367, 0.2033], ["C", "2i", 0.1789, 0.5524, 0.3494], ["C", "2i", 0.2014, 0.2574, 0.4523], ["C", "2i", 0.2293, 0.4541, 0.4712], ["C", "2i", 0.2476, 0.1707, 0.5677], ["C", "2i", 0.3052, 0.5644, 0.6067], ["C", "2i", 0.318, 0.2842, 0.701], ["C", "2i", 0.3482, 0.4806, 0.7219], ["H", "2i", 0.0222, 0.5142, 0.1407], ["H", "2i", 0.0225, 0.6684, 0.7995], ["H", "2i", 0.1515, 0.1836, 0.3621], ["H", "2i", 0.1844, 0.39, 0.1749], ["H", "2i", 0.2315, 0.0398, 0.5556], ["H", "2i", 0.3269, 0.6958, 0.6194], ["H", "2i", 0.3967, 0.5542, 0.8122], ["O", "2i", 0.2179, 0.7246, 0.3709], ["O", "2i", 0.2988, 0.9763, 0.8028], ["O", "2i", 0.3008, 0.2765, 0.9485], ["N", "2i", 0.1968, 0.9785, 0.1394], ["N", "2i", 0.2904, 0.8825, 0.1156], ["N", "2i", 0.3769, 0.7616, 0.0769], ["S", "2i", 0.3656, 0.1777, 0.8476]]}}, "notes_on_the_results": {"notes": ["DFT reaches this structure both by itself and after a learned potential has taken the relaxation's first steps. No distortion of lower symmetry was looked for, except any that an order of spins or orbitals brings, so the crystal may be unstable against one.", "Its volume ends 8% smaller than in the measured structure from which it began. The calculation leaves out thermal and zero-point expansion.", "The strongest bonds, judged by their lengths, form separate C₈H₇O₃N₃S groups, and the shortest contact between those is H–H at 2.33 Å. Between atoms other than H it is O–N at 2.99 Å.", "No moments survive from a start with parallel spins.", "The band gap is direct, at the zone-boundary point k = (0.5, −0.5, 0). The conduction bands are as low at a point near k = (0.41, 0.28, 0.07), to within 0.01 eV. Here k is in the reciprocal axes of the conventional cell."]}, "run_times": {"relaxation_and_ground_state": ["The learned potential PET-MAD, first guess at the structure, which DFT may not use (44 atoms): 20 s on 4 vCPUs (Intel Xeon).", "r²SCAN+rVV10 single point, 2 runs (44 atoms, 24 k-points, spin-polarised): 11 to 17 s each on 16 vCPUs (Intel Xeon).", "r²SCAN+rVV10 relaxation, 5 runs (44 atoms): from 11 s (24 k-points, 2 steps) to 30 s (24 k-points, 14 steps) on 16 vCPUs (Intel Xeon), summing to 1.9 min.", "r²SCAN+rVV10 single point with band energies, 3 runs (44 atoms, 24 k-points): from 10 s (bands at 15 k-points) to 33 s (bands at 92 k-points) on 16 vCPUs (Intel Xeon), summing to 58 s.", "Together these used 54 vCPU-minutes."]}}